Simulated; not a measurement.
{"formula": "Tl3IrF6", "space_group": "Immm", "property": "orbital make-up of the electronic states", "method": {"name": "r²SCAN, with Löwdin's projections of the states", "program": "our DFT code", "known_error": "In our tests on 61 crystals, our DFT code and VASP agreed within 0.05 eV on a centre and 1 point on a share nine times in ten, but another choice of orbitals often changes a share by 10 to 60% of itself, and typically moves a centre by 0.1 eV, or by 0.3 for an early metal's d and 0.7 for a metal's p."}, "notes": ["Our DFT code projects the states on free atoms' orbitals, made orthogonal by Löwdin's method, and our own script averages over energy, so counts and shares are approximate.", "A shell's centre is the mean energy of the middle 80% of its filled states, over all its element's atoms, and its marks are the means around their 10% and 90% points. Its count includes its share of the bonds, so a formally empty shell has one too.", "What a shell has below the lowest energy that is counted, as in the 2s bands of N, O and F, is left out, so its count can be short.", "Energies are from the valence-band top, and states are counted down to −12 eV, or −17 for Tl 6s. A shell may have gaps between its marks, so its centre is a mean and needn't be a level. Weight in a distant band can pull a mark far out, and the centre too.", "The shares of the highest filled and the lowest empty state are means over any states that are degenerate with them. Those within 0.3 eV can differ, since a flatter band nearby can outweigh that state.", "The rest of the states lies in shells that aren't named, such as most elements' outer s, or in no orbital, as between the atoms. Most metals' empty p shells aren't projected on, so their neighbours' counts and shares take in part of that weight.", "These states are calculated without spin–orbit coupling, which would split Ir 5d and Tl 6p.", "The remaining notes are on the crystal's structure and ground state.", "In our tests on compounds of Rh, Ir, Pd, Pt or Au with oxygen or a halogen, the gap in r²SCAN was typically 30 to 50% narrower than HSE06's, which may itself be too wide.", "With spin–orbit coupling a gap in r²SCAN is usually too narrow, so it needn't be nearer the real one than the gap without."], "structure": {"cell": {"a": 5.967, "b": 7.095, "c": 9.29}, "sites": [["Tl", "2a", 0, 0, 0], ["Tl", "4j", 0.5, 0, 0.2895], ["Ir", "2c", 0.5, 0.5, 0], ["F", "4i", 0, 0, 0.2834], ["F", "8n", 0.246, 0.3131, 0]], "relaxed_in": "r²SCAN", "starting_structure": "a calculated one, made by putting other elements into a structure from the Materials Project or the Crystallography Open Database and relaxing it with the learned potential PET-OMat"}, "values": {"filled_shells": {"Tl 6s": {"electrons_per_atom": 1.8, "centre_eV": -4.14, "lower_mark_eV": -6.9, "upper_mark_eV": -2.4}, "Tl 6p": {"electrons_per_atom": 0.4, "centre_eV": -5.01, "lower_mark_eV": -6.9, "upper_mark_eV": -2.0}, "Ir 5d": {"electrons_per_atom": 7.0, "centre_eV": -1.75, "lower_mark_eV": -6.8, "upper_mark_eV": 0.0}, "F 2p": {"electrons_per_atom": 5.6, "centre_eV": -5.04, "lower_mark_eV": -6.8, "upper_mark_eV": -3.3}}, "shares_within_0.3_eV_of_the_valence_band_top_percent": {"Ir 5d": 77, "F 2p": 20, "Tl 6p": 2, "the rest": 1}, "shares_within_0.3_eV_of_the_conduction_band_bottom_percent": {"Tl 6p": 64, "Ir 5d": 19, "F 2p": 7, "Tl 6s": 1, "the rest": 9}, "shares_of_the_highest_filled_state_percent": {"Ir 5d": 78, "F 2p": 22, "the rest": 1}, "shares_of_the_lowest_empty_state_percent": {"Tl 6p": 72, "Ir 5d": 12, "F 2p": 5, "the rest": 10}}, "ground_state": {"method": "r²SCAN", "program": "our DFT code", "energy_above_hull_meV_per_atom": 39, "magnetic_order": "none"}, "run_times": {"this_property": ["Our DFT code, r²SCAN single point with density of states (10 atoms, 6×6×6 k-mesh, 12×12×12 k-mesh for the density of states): 22 s on 16 vCPUs (Intel Xeon)."]}}